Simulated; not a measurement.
{"formula": "CaLu1.25Al0.75O4", "space_group": "Pnma", "property": "random alloy", "of": {"alloy": "Ca(Lu1-xAlx)2O4", "x": 0.375}, "method": {"name": "r²SCAN on a special quasirandom cell of 112 atoms, at 0 K and without the entropy of mixing; the gap is HSE06's without spin–orbit coupling, self-consistent on one k-point, plus what a dense mesh adds in the end members, and with degenerate band edges averaged", "program": "The DFT code, and icet 4.0 for the arrangement", "known_error": "In our tests on crystals other than halides to which it gave 4 to 6 eV, HSE06 missed 14 measured band gaps by 0.4 eV on average, nearly always too narrow, and 28 edges of absorption by as much, either way; in 15 alloys, mostly of tetrahedral semiconductors, its bowing was 0.2 eV off on average."}, "notes": ["The distances are means over each shared site's 6 nearest atoms.", "Al is spread evenly over 2 kinds of site, though real atoms may prefer one."], "structure": {"cell": {"a": 9.472, "b": 3.171, "c": 11.042}, "sites": [["Ca", "4c", 0.2478, 0.25, 0.147], [{"Lu": 0.625, "Al": 0.375}, "4c", 0.075, 0.25, 0.8875], [{"Lu": 0.625, "Al": 0.375}, "4c", 0.076, 0.25, 0.3876], ["O", "4c", 0.0794, 0.25, 0.575], ["O", "4c", 0.2877, 0.25, 0.8307], ["O", "4c", 0.3778, 0.25, 0.522], ["O", "4c", 0.4845, 0.25, 0.2821]], "relaxed_in": "r²SCAN", "starting_structure": "one between the relaxed CaLu2O4 and CaAl2O4, both begun in the structure of CaLu2O4, which is a measured one from the Crystallography Open Database"}, "values": {"band_gap_eV": 5.5, "band_gap_with_spin_orbit_eV": 5.35, "gap_type": "direct", "valence_top_at": "Γ", "conduction_bottom_at": "Γ", "bowing_at_this_x_eV": 1.61, "bowing_with_spin_orbit_eV": 1.74, "end_members_gaps_in_this_structure_eV": {"CaLu2O4": 5.35, "CaAl2O4": 6.75}, "mixing_energy_meV_per_atom": 69.3, "interaction_parameter_eV_per_shared_site": 1.034, "formation_energy_eV_per_atom": -3.444, "density_g_per_cm3": 6.87, "volume_Å3_per_atom": 11.84, "volume_above_vegards_law_percent": 1.8, "mean_nearest_neighbour_distances_Å": {"Lu–O": 2.21, "Al–O": 2.02}}, "ground_state": {"method": "r²SCAN", "program": "dft", "energy_above_hull_meV_per_atom": 104}, "notes_on_the_results": {"notes": ["The gap with spin–orbit coupling is HSE06's, less the 0.15 eV that the coupling takes from r²SCAN's gap in this cell.", "Among measured and predicted phases the hull is of Ca2Al2O5 (Ima2), Lu2O3 (Ia-3) and CaO (Fm-3m), and lies 35 meV per atom below the end members in this structure, from which the mixing energy is taken.", "The structure is the supercell's average, in CaLu2O4's symmetry, and the atoms lie up to 0.48 Å from its sites. A learned potential took the relaxation's first steps, and DFT finished it.", "The formation energy is relative to fcc Ca, fcc Al, hcp Lu (ferromagnetic in r²SCAN, unlike the real metal; the moments lower that metal by about 25 meV per Lu atom) and O₂ molecules."]}, "run_times": {"this_property": ["r²SCAN single point, 3 runs (28 atoms): from 20 s to 33 s (both of those: 24 k-points, spin-polarised) on 4 vCPUs, summing to 81 s.", "r²SCAN relaxation, 2 runs (28 atoms): 21 s (24 k-points, 5 steps) and 49 s (20 k-points, 7 steps) on 4 vCPUs (Intel Xeon).", "r²SCAN single point with band energies, 2 runs (28 atoms, 24 k-points): 16 s (bands at 4 k-points) and 42 s (bands at 70 k-points) on 4 vCPUs (Intel Xeon 6975P-C).", "The learned potential PET-MAD, first guess at the structure, which DFT may not use (28 atoms): 15 s on 4 vCPUs (AMD EPYC).", "r²SCAN single point, 4 runs (28 atoms): from 11 s (32 k-points) to 23 s (40 k-points, spin-polarised) on 4 vCPUs (AMD EPYC), summing to 71 s.", "r²SCAN single point (28 atoms, 162 k-points): 7 s on 16 vCPUs (AMD EPYC).", "r²SCAN relaxation, 2 runs: 7 s (28 atoms, 40 k-points, 5 steps) and 1.7 min (112 atoms, 2×2×2 k-mesh, 7 steps) on 16 vCPUs (AMD EPYC).", "r²SCAN relaxation, 2 runs (28 atoms): 14 s (24 k-points, 2 steps) and 18 s (32 k-points, 6 steps) on 4 vCPUs (AMD EPYC).", "r²SCAN single point with band energies, 2 runs: 10 s (28 atoms, 40 k-points, bands at 78 k-points) and 17 s (112 atoms, 1 k-point, bands at 1 k-point) on 16 vCPUs (AMD EPYC).", "r²SCAN single point with band energies, 3 runs (28 atoms): from 9 s to 14 s (both of those: 4 k-points, bands at 1 k-point) on 4 vCPUs (AMD EPYC), summing to 34 s.", "The learned potential PET-MAD, relaxations of the shaken end members, with the choice of their supercell (112 atoms): 57 s on 4 vCPUs (AMD EPYC).", "HSE06 single point with band energies, 4 runs (28 atoms, bands at 1 k-point): from 14 s to 34 s (both of those: 4 k-points) on 16 vCPUs (AMD EPYC), summing to 88 s.", "icet and the learned potential PET-MAD, search for a special quasirandom structure, and its relaxation to start DFT from (112 atoms): 1.9 min on 4 vCPUs (AMD EPYC).", "r²SCAN+SOC single point with band energies, 2 runs (28 atoms, 4 k-points, bands at 1 k-point): 20 to 37 s each on 4 vCPUs (AMD EPYC).", "r²SCAN+SOC single point with band energies (112 atoms, 1 k-point, bands at 1 k-point): 84 s on 16 vCPUs (AMD EPYC).", "HSE06 single point with unfolded bands (112 atoms, 1 k-point, bands at 1 k-point): 18 min on 16 vCPUs (AMD EPYC).", "Together these used 7.0 vCPU-hours.", "Its runs, timed or not, include those on its pure end members."]}}